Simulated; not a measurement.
{"property": "formation energy and charge levels of a defect in a 2D semiconductor or insulator", "host": "monolayer SnS₂ (1T)", "formula": "SnS2", "defect": "C on a site of Sn beside an adatom of H", "symbol": "C_Sn–H_ad", "series": ["Atoms on a site of Sn, beside an adatom of H, in monolayer SnS₂, with what is put in changing", "Monolayers with C on the site of a cation beside H as an adatom, with the host changing"], "method": "Plane-wave PAW DFT in our DFT code, on a free-standing monolayer that repeats only in its plane, with no symmetry and no vibrations. r²SCAN+rVV10 made 107 rough relaxations in a cell of 36 sites at one k-point, from different sites, remade bonds, random moves and net spins, and from the lowest neutral shapes among 120 relaxations in a learned potential. The search had no starts from the learned potential PET-MAD. In 3,051 other cases its starts gave a neutral form over 0.1 eV (4% of a typical gap) below the other first starts' in 1.0%, and such a form of another defect in 2.4%. That test covered only neutral states. r²SCAN+rVV10 relaxed the lowest few at each charge in the main cell of 108 sites at Γ, and HSE06, which has no dispersion here, relaxed the lowest few of those, and each charge's shape at the next. r²SCAN+rVV10 also tried HSE06's lowest. rev-vdW-DF2 relaxed only r²SCAN+rVV10's lowest, or failing that HSE06's. Each of these three functionals has its own lattice, which is held. Forces were brought under 0.025 eV/Å. The charges from −2 to +2 were tried. The screened hybrid is a single point on HSE06's structure. It is r²SCAN with a share of exact exchange that follows the sheet's calculated screening, from 13% at short range to 100% at long range. Spin–orbit coupling is only in the values that name it, which are single points with any moment along the normal. Each listed charge's lowest state in the main cell was tested by our DFT code's search for lower electronic states. A charged cell is corrected to a lone defect by our own form of the dielectric-slab correction (after Komsa and others, Phys. Rev. X 4, 031044), with r²SCAN+rVV10's static polarisabilities and the far atoms' potentials.", "lab_check_and_known_error": "This kind missed its lab check for levels, sites and ionisation energies, and passed it for the type of doping. The levels were measured by tunnelling in Mo and W dichalcogenides on substrates, while these sheets are free, and are themselves uncertain by 0.1 to 0.35 eV. With spin–orbit shifts added, HSE06's one-electron levels missed 21 measured depths by 0.30 eV on average (14% of the gap, against a mark of 10%), mostly by being shallower, and ordered 87% of clearly different pairs rightly. Its charge transition levels missed 12 by 0.29 eV (15%), the screened hybrid's by 0.27 (14%), and both ordered only 55% rightly. HSE06 had the measured type of doping in 24 of 26 cases, and the site, shape or spin in 10 of 14, some of them measured on thicker crystals, and two hosts' ionisation energies missed by 3% on average. Before doubtful measurements were set aside those were 25 of 29, 10 of 15 and, for three hosts, 6%. No formation energy was checked against a measurement. In r²SCAN+rVV10, and mostly in Mo and W dichalcogenides, a cell about twice as large moved formation energies and levels by 0.02 eV on average (under 1% of the mean energy or gap), though a shallow carrier's can move by 0.2. In that functional VASP repeated 49 formation energies to 0.02 eV on average (0.7% of their mean size), and 99 levels to under 0.01 eV (0.3% of the gap). In 59 cases from across this kind, a search with three times the starts found an HSE06 state that was over 0.1 eV lower (4% of a typical gap) at 10 of 195 charges, by up to 0.85 eV, though at none in a Mo or W dichalcogenide.", "definitions": "A defect counts as named while its guests stay near their sites and no other atom leaves its own by most of a bond. Other defects of the same atoms, such as swaps, weren't searched in full. Charge transition levels are thermodynamic, between the lowest shapes and spins found at each charge, and include the weakly screened energy of charging a sheet in vacuum. Of the band gaps, only the screened hybrid's and G₀W₀'s have that energy too, so a level just beyond another method's edge (a negative depth) can be inside a free sheet's gap. The screened hybrid's depths can be a few tenths of an eV too large, as its gap is mostly wider than G₀W₀'s and lacks spin–orbit coupling. A substrate or a dielectric would narrow the gap, and make donors and acceptors shallower. A carrier spreads over the cell if its mean weight on the outer half of the atoms is over 60% of that on all. A charge that is only such a carrier isn't counted, and a method that doesn't hold a charge has no value for its levels. A defect that is positive at mid-gap acts as a donor, and one that is negative as an acceptor, while a neutral one may still be a deep trap. There two charges are given where a level lies within 0.1 eV, and a neutral defect's spread carrier counts as given up. The screening length is 2π times the in-plane polarisability. One-electron levels are Kohn–Sham eigenvalues above that method's valence band, aligned by the far atoms with no charge correction. They're among the ten bands on either side of the last filled one, less those that spread over the cell. Without spin or spin–orbit coupling each holds two electrons. HSE06's solid reservoirs have r²SCAN+rVV10's cells, which are scaled to its own minimum unless they hold layers, chains or molecules. In a limit that is rich in one of the host's elements, the monolayer sets the other's, and no further compound is considered. A method in which the monolayer is unstable against its elements has no such limits. Heights count from the bent sheet, and nearest atoms are in Å from the defect's middle, with z along the normal. Moments are Hirshfeld's. A small v is a vacancy.", "notes": ["C_Sn–H_ad(+2) is counted, in r²SCAN+rVV10 and the runs that start from it, with another shape. There: One C lies 1.35 Å along the normal from a site of Sn, with 3 S at 1.71 and 1.73 (×2) Å. From it, that site's other neighbours are 3 S at 3.60 and 3.64 (×2) Å. One H lies 1.03 Å beyond the sheet's outer plane of atoms, leaning from its nearest atom, with 1 S at 1.35 Å. Around a taken site of Sn, S–S has closed from 3.66 to 2.97 Å (×2) and S–S has closed from 3.66 to 2.99 Å. The sheet bends by 0.2 Å across the cell. The C and the H are 4.91 Å apart.", "At the charge -2, r²SCAN+rVV10 didn't hold a further electron at the defect.", "In the screened hybrid the charge +2 isn't listed as stable, since it's the lowest only at Fermi levels where the perfect sheet itself traps carriers, or within 0.05 eV of those."], "host_values": {"lattice_constants_Å": {"HSE06": [3.66], "r²SCAN+rVV10": [3.655], "rev-vdW-DF2": [3.683]}, "bonds_in_HSE06_Å": {"Sn–S": [2.56]}, "band_gap_eV": {"HSE06": 2.52, "screened hybrid": 3.58, "r²SCAN+rVV10": 1.95, "rev-vdW-DF2": 1.48, "r²SCAN+rVV10 with spin–orbit coupling": 1.96, "G₀W₀ from r²SCAN, on HSE06's structure": 3.38}, "valence_band_from_the_vacuum_eV": {"HSE06": -7.44, "screened hybrid": -8.03, "r²SCAN+rVV10": -7.11, "rev-vdW-DF2": -6.95, "r²SCAN+rVV10 with spin–orbit coupling": -7.11}, "static_screening_length_in_r²SCAN+rVV10_Å": 46.2, "carriers_trapped_by_the_perfect_sheet": {"about": "In the same cells and methods, the sheet with no defect was searched for a pair of holes or of electrons that traps itself, from joined atoms and broken bonds, and in HSE06 for a single carrier, from a few distortions. A positive depth means that they are lower trapped than in the band, and a negative one that the state is metastable. No barrier to trapping was calculated, and none of this was checked against a measurement.", "states": [{"carriers": "two holes", "structure_in_HSE06": "Of the host's atoms, these have drawn together: S–S from 3.66 to 2.11 Å. Of the host's atoms, these have drawn apart: S–Sn from 2.56 to 3.73 Å and S–Sn from 2.56 to 3.74 Å. The sheet bends by 0.2 Å across the cell.", "transition": "(+2/0)", "above_the_valence_band_eV": {"HSE06": 0.08, "screened hybrid": 0.51, "r²SCAN+rVV10": -0.37}}]}, "formation_energy_eV_per_formula_unit": {"HSE06": -1.36, "r²SCAN+rVV10": -1.38, "rev-vdW-DF2": -1.11}}, "formation_energy_when_neutral_eV": {"from graphite, H₂ gas and α-Sn": {"HSE06": 4.22, "r²SCAN+rVV10": 4.37, "rev-vdW-DF2": 3.84}, "on the two limits": "They are lower bounds, since a guest's own compounds with the host's elements may form first, which can raise them by several eV.", "Sn-rich, with C from graphite and H from H₂ gas": {"HSE06": 4.22, "r²SCAN+rVV10": 4.37, "rev-vdW-DF2": 3.84}, "S-rich, with C from graphite and H from H₂ gas": {"HSE06": 2.86, "r²SCAN+rVV10": 2.99, "rev-vdW-DF2": 2.73}}, "energy_to_part_it_into_its_two_neutral_defects_eV": {"HSE06": 1.3, "r²SCAN+rVV10": 1.24, "rev-vdW-DF2": 0.98}, "charge_with_the_Fermi_level_at_mid_gap": {"HSE06": "+1", "screened hybrid": "+1", "r²SCAN+rVV10": "+1", "rev-vdW-DF2": "+1"}, "charges_stable_within_the_gap": {"HSE06": [1, 0, -1], "screened hybrid": [1, 0, -1]}, "charge_transition_levels": [{"transition": "(+2/+1)", "from_the_vacuum_eV": {"HSE06": -7.8, "screened hybrid": -7.87, "r²SCAN+rVV10": -7.74, "rev-vdW-DF2": -7.64, "r²SCAN+rVV10 with spin–orbit coupling": -7.74}, "above_the_valence_band_eV": {"HSE06": -0.35, "screened hybrid": 0.16, "r²SCAN+rVV10": -0.62, "rev-vdW-DF2": -0.7, "r²SCAN+rVV10 with spin–orbit coupling": -0.62}, "below_the_conduction_band_eV": {"HSE06": 2.88, "screened hybrid": 3.43, "r²SCAN+rVV10": 2.58, "rev-vdW-DF2": 2.18, "r²SCAN+rVV10 with spin–orbit coupling": 2.58}, "notes_on_the_results": {"caution": ["In HSE06 and the screened hybrid the perfect sheet's own level for trapped holes is deeper than this one or within 0.2 eV of it, so in this step the defect holds them little better, if at all. At the charge +2, r²SCAN+rVV10 has another shape or spin than HSE06, and rev-vdW-DF2 starts from that."]}}, {"transition": "(+1/0)", "from_the_vacuum_eV": {"HSE06": -5.96, "screened hybrid": -6.07, "r²SCAN+rVV10": -6.0, "rev-vdW-DF2": -6.07, "r²SCAN+rVV10 with spin–orbit coupling": -6.0}, "above_the_valence_band_eV": {"HSE06": 1.48, "screened hybrid": 1.95, "r²SCAN+rVV10": 1.11, "rev-vdW-DF2": 0.87, "r²SCAN+rVV10 with spin–orbit coupling": 1.11}, "below_the_conduction_band_eV": {"HSE06": 1.04, "screened hybrid": 1.63, "r²SCAN+rVV10": 0.84, "rev-vdW-DF2": 0.61, "r²SCAN+rVV10 with spin–orbit coupling": 0.85}}, {"transition": "(0/-1)", "caution": "Some of these results are doubtful; see the notes after them.", "from_the_vacuum_eV": {"HSE06": -5.11, "screened hybrid": -5.12, "r²SCAN+rVV10": -5.22, "rev-vdW-DF2": -5.46, "r²SCAN+rVV10 with spin–orbit coupling": -5.21}, "above_the_valence_band_eV": {"HSE06": 2.33, "screened hybrid": 2.9, "r²SCAN+rVV10": 1.9, "rev-vdW-DF2": 1.49, "r²SCAN+rVV10 with spin–orbit coupling": 1.9}, "below_the_conduction_band_eV": {"HSE06": 0.19, "screened hybrid": 0.68, "r²SCAN+rVV10": 0.06, "rev-vdW-DF2": -0.01, "r²SCAN+rVV10 with spin–orbit coupling": 0.06}, "notes_on_the_results": {"caution": ["At the charge -1 the same atoms were 1.2 eV lower as another defect, in r²SCAN+rVV10's rough search, which isn't counted."]}}], "agreement_of_the_methods": "HSE06, r²SCAN+rVV10 and rev-vdW-DF2 agree on the sign of the formation energy from the elements, and span 0.53 eV, or 12% of the largest. HSE06, screened hybrid, r²SCAN+rVV10 and rev-vdW-DF2 agree on its charge at mid-gap. From the vacuum, the 4 functionals' (+2/+1) levels span 0.23 eV, or 9% of HSE06's gap. From the vacuum, the 4 functionals' (+1/0) levels span 0.11 eV, or 4% of HSE06's gap. From the vacuum, the 4 functionals' (0/-1) levels span 0.35 eV, or 14% of HSE06's gap.", "states": [{"charge": 2, "method": "HSE06", "net_spin_μB": 1, "structure": "One C lies 0.82 Å along the normal and 1.21 Å sideways from a site of Sn, with 3 S at 1.68 (×2) and 1.75 Å. From it, that site's other neighbours are 3 S at 3.50, 3.68 and 3.74 Å. One H lies 1.00 Å beyond the sheet's outer plane of atoms, leaning from its nearest atom, with 1 S at 1.35 Å. Around a taken site of Sn, S–S has closed from 3.66 to 2.91 Å, S–S has closed from 3.59 to 2.93 Å and S–S has closed from 3.59 to 3.01 Å. Of the host's atoms, these have drawn apart: S–Sn from 2.56 to 3.28 Å and S–Sn from 2.56 to 3.60 Å. The sheet bends by 0.2 Å across the cell. The C and the H are 4.72 Å apart.", "largest_moments_μB": ["S 0.74"], "Bader_charges_e": ["C -0.64", "H +0.05"], "one_electron_levels_in_the_gap_eV": {"HSE06": ["2.23: up, empty, 61% on S, 23% on Sn, 16% on C", "1.09: down, empty, 93% on S, 5% on Sn", "2.24: down, empty, 61% on S, 23% on Sn, 15% on C"], "r²SCAN+rVV10 with spin–orbit coupling": ["0.29: empty", "1.79 (×2): empty"]}, "charge_correction_eV": 2.42, "nearest_atoms": ["C 1.54 1.08 0.95", "H -2.19 -1.35 2.51", "S -1.28 -0.88 1.63", "S 2.34 -0.12 1.81", "S 0.47 2.11 1.74", "S 2.00 1.31 -0.73", "S 0.60 -1.77 -1.28", "S -1.27 1.32 -1.42", "S -4.89 -0.82 1.49", "S -3.00 -4.00 1.43", "Sn -3.06 0.22 0.11", "Sn 2.68 3.69 -0.08", "Sn 4.42 0.30 0.24", "Sn -1.16 -2.95 -0.02", "S 4.38 2.54 1.45", "Sn -1.21 3.41 0.05", "Sn 2.37 -3.08 -0.25", "S -3.01 2.36 1.51"], "next_states_found": [{"higher_by_eV": {"HSE06": 0.07}, "net_spin_μB": 1, "structure": "One C lies 1.33 Å along the normal and 0.07 Å sideways from a site of Sn, with 3 S at 1.71 (×2) and 1.73 Å. From it, that site's other neighbours are 3 S at 3.60, 3.68 and 3.70 Å. One H lies 1.05 Å beyond the sheet's outer plane of atoms, leaning from its nearest atom, with 1 S at 1.35 Å. Around a taken site of Sn, S–S has closed from 3.66 to 2.92 Å and S–S has closed from 3.66 to 2.98 Å (×2). Of the host's atoms, these have drawn apart: S–Sn from 2.56 to 3.02 Å and S–Sn from 2.56 to 3.04 Å. The sheet bends by 0.2 Å across the cell. The C and the H are 4.92 Å apart."}]}, {"charge": 1, "method": "HSE06", "net_spin_μB": 0, "structure": "One C lies 1.37 Å along the normal and 0.10 Å sideways from a site of Sn, with 3 S at 1.68 and 1.73 (×2) Å. From it, that site's other neighbours are 3 S at 3.58 and 3.72 (×2) Å. One H lies 0.99 Å beyond the sheet's outer plane of atoms, leaning from its nearest atom, with 1 S at 1.35 Å. Around a taken site of Sn, S–S has closed from 3.66 to 2.93 Å (×2) and S–S has closed from 3.66 to 3.03 Å. Of the host's atoms, these have drawn apart: S–Sn from 2.56 to 3.05 Å (×2). The sheet bends by 0.2 Å across the cell. The C and the H are 4.88 Å apart.", "Bader_charges_e": ["C -0.52", "H +0.04"], "one_electron_levels_in_the_gap_eV": {"HSE06": ["0.06: filled, 92% on S, 7% on Sn", "0.25: filled, 94% on S, 5% on Sn"], "r²SCAN+rVV10 with spin–orbit coupling": ["0.03 (×2): filled", "0.35 (×2): filled", "1.88 (×2): empty"]}, "charge_correction_eV": 0.61, "nearest_atoms": ["C 0.88 0.51 -1.18", "H -1.85 -1.07 2.55", "S -0.94 -0.54 1.72", "S 2.33 1.35 -1.33", "S -0.60 1.40 -1.26", "S 0.91 -1.22 -1.26", "S 2.91 -0.58 1.74", "S 0.95 2.81 1.74", "S -4.57 -0.52 1.51", "S -2.73 -3.70 1.51", "Sn -2.72 0.50 0.13", "Sn -0.93 -2.61 0.13", "Sn 4.67 0.41 0.39", "Sn 2.69 3.84 0.39", "Sn 2.95 -2.58 0.37", "Sn -0.76 3.84 0.37", "S -2.67 2.61 1.52", "S 0.93 -3.62 1.52"], "next_states_found": [{"higher_by_eV": {"HSE06": 0.03}, "net_spin_μB": 0, "structure": "One C lies 0.82 Å along the normal and 1.25 Å sideways from a site of Sn, with 3 S at 1.69 (×2) and 1.75 Å. From it, that site's other neighbours are 3 S at 3.50 and 3.77 (×2) Å. One H lies 0.95 Å beyond the sheet's outer plane of atoms, leaning from its nearest atom, with 1 S at 1.34 Å. Around a taken site of Sn, S–S has closed from 3.59 to 2.94 Å, S–S has closed from 3.59 to 2.95 Å and S–S has closed from 3.66 to 2.97 Å. Of the host's atoms, these have drawn apart: S–Sn from 2.56 to 3.27 Å and S–Sn from 2.56 to 3.28 Å. The sheet bends by 0.2 Å across the cell. The C and the H are 4.72 Å apart."}]}, {"charge": 0, "method": "HSE06", "net_spin_μB": 1, "structure": "One C lies 0.62 Å along the normal and 1.14 Å sideways from a site of Sn, with 3 S at 1.72 (×2) and 1.74 Å. From it, that site's other neighbours are 3 S at 3.43 and 3.67 (×2) Å. One H lies 0.91 Å beyond the sheet's outer plane of atoms, leaning from its nearest atom, with 1 S at 1.34 Å. Around a taken site of Sn, S–S has closed from 3.59 to 2.96 Å (×2) and S–S has closed from 3.66 to 3.02 Å. The sheet bends by 0.2 Å across the cell. The C and the H are 4.68 Å apart.", "largest_moments_μB": ["C 0.33", "S 0.07", "Sn 0.06", "Sn 0.06", "S 0.06", "S 0.05"], "Bader_charges_e": ["C -0.49", "H +0.02"], "one_electron_levels_in_the_gap_eV": {"HSE06": ["0.09: up, filled, 92% on S, 7% on Sn", "0.42: up, filled, 94% on S, 5% on Sn", "1.36: up, filled, 58% on S, 23% on C, 19% on Sn", "0.12: down, filled, 92% on S, 7% on Sn", "0.43: down, filled, 94% on S, 5% on Sn", "2.28: down, empty, 58% on S, 30% on Sn, 12% on C"], "r²SCAN+rVV10 with spin–orbit coupling": ["0.16: filled", "0.19: filled", "0.55 (×2): filled", "1.17: filled", "1.71: empty"]}, "nearest_atoms": ["C 1.59 0.92 0.65", "H -2.21 -1.28 2.27", "S -1.30 -0.75 1.43", "S 0.78 2.20 1.47", "S 2.29 -0.42 1.48", "S 2.19 1.26 -0.95", "S 0.58 -1.82 -1.56", "S -1.29 1.42 -1.56", "S -3.03 -3.86 1.31", "S -4.86 -0.69 1.31", "Sn 4.41 0.34 0.12", "Sn 2.50 3.65 0.11", "Sn -1.18 -2.82 -0.18", "Sn -3.03 0.39 -0.19", "S 4.34 2.51 1.52", "Sn -1.27 3.43 -0.20", "Sn 2.33 -2.82 -0.20", "Sn -4.87 -2.81 -0.12", "S 0.60 -3.87 1.37", "S -3.05 2.45 1.37"], "next_states_found": [{"higher_by_eV": {"HSE06": 0.18}, "net_spin_μB": 1, "structure": "One C lies 0.55 Å along the normal and 1.12 Å sideways from a site of Sn, with 3 S at 1.73 (×2) and 1.74 Å. From it, that site's other neighbours are 3 S at 3.45, 3.60 and 3.73 Å. One H lies 0.98 Å beyond the sheet's outer plane of atoms, leaning from its nearest atom, with 1 S at 1.35 Å. Around a taken site of Sn, S–S has closed from 3.59 to 2.96 Å (×2) and S–S has closed from 3.66 to 3.00 Å. The C and the H are 4.91 Å apart."}, {"higher_by_eV": {"HSE06": 0.39}, "net_spin_μB": 1, "structure": "One C lies 1.19 Å along the normal and 0.05 Å sideways from a site of Sn, with 3 S at 1.76 Å. From it, that site's other neighbours are 3 S at 3.45 and 3.63 (×2) Å. One H lies 0.95 Å beyond the sheet's outer plane of atoms, leaning from its nearest atom, with 1 S at 1.35 Å. Around a taken site of Sn, S–S has closed from 3.66 to 2.99 Å, S–S has closed from 3.66 to 3.00 Å and S–S has closed from 3.66 to 3.03 Å. The sheet bends by 0.2 Å across the cell. The C and the H are 4.75 Å apart."}]}, {"charge": -1, "method": "HSE06", "net_spin_μB": 0, "structure": "One C lies 0.59 Å along the normal and 1.12 Å sideways from a site of Sn, with 3 S at 1.72 Å. From it, that site's other neighbours are 3 S at 3.45 and 3.68 (×2) Å. One H lies 0.87 Å beyond the sheet's outer plane of atoms, leaning from its nearest atom, with 1 S at 1.34 Å. Around a taken site of Sn, S–S has closed from 3.59 to 2.93 Å (×2) and S–S has closed from 3.66 to 3.02 Å. The sheet bends by 0.2 Å across the cell. The C and the H are 4.71 Å apart.", "Bader_charges_e": ["C -0.53", "H +0.01"], "one_electron_levels_in_the_gap_eV": {"HSE06": ["0.18: filled, 92% on S, 7% on Sn", "0.56: filled, 94% on S, 5% on Sn", "1.72: filled, 56% on S, 25% on Sn, 19% on C"], "r²SCAN+rVV10 with spin–orbit coupling": ["0.25 (×2): filled", "0.68 (×2): filled", "1.46 (×2): filled"]}, "charge_correction_eV": 0.57, "nearest_atoms": ["C 1.60 0.92 0.59", "H -2.23 -1.29 2.21", "S -1.30 -0.75 1.40", "S 0.78 2.20 1.40", "S 2.29 -0.42 1.40", "S 2.21 1.28 -0.99", "S -1.30 1.41 -1.62", "S 0.57 -1.83 -1.62", "S -4.84 -0.69 1.29", "S -3.02 -3.85 1.29", "Sn 2.51 3.67 0.07", "Sn 4.43 0.34 0.07", "Sn -3.01 0.39 -0.22", "Sn -1.17 -2.81 -0.22", "S 4.33 2.50 1.51", "Sn 2.33 -2.71 -0.16", "Sn -1.19 3.37 -0.16", "Sn -4.86 -2.80 -0.15", "S -3.06 2.42 1.37", "S 0.56 -3.86 1.37", "S -3.06 -1.77 -1.61"]}], "lowest_neutral_shapes_of_the_search": [{"method": "r²SCAN+rVV10, roughly, in the small cell", "above_the_lowest_eV": 0.0, "net_spin_μB": 1, "structure": "One C lies 0.61 Å along the normal and 1.09 Å sideways from a site of Sn, with 3 S at 1.73 (×2) and 1.75 Å. From it, that site's other neighbours are 3 S at 3.40 and 3.60 (×2) Å. One H lies 0.92 Å beyond the sheet's outer plane of atoms, leaning from its nearest atom, with 1 S at 1.35 Å. Around a taken site of Sn, S–S has closed from 3.61 to 2.98 Å (×2) and S–S has closed from 3.66 to 3.03 Å. The C and the H are 4.67 Å apart."}, {"method": "r²SCAN+rVV10, roughly, in the small cell", "above_the_lowest_eV": 0.32, "net_spin_μB": 1, "structure": "One C lies 1.23 Å along the normal from a site of Sn, with 3 S at 1.77 Å. From it, that site's other neighbours are 3 S at 3.44 and 3.59 (×2) Å. One H lies 0.91 Å beyond the sheet's outer plane of atoms, leaning from its nearest atom, with 1 S at 1.35 Å. Around a taken site of Sn, S–S has closed from 3.66 to 3.01 Å, S–S has closed from 3.66 to 3.02 Å and S–S has closed from 3.66 to 3.04 Å. The C and the H are 4.74 Å apart."}, {"method": "r²SCAN+rVV10, roughly, in the small cell", "above_the_lowest_eV": 0.68, "net_spin_μB": 1, "structure": "One C lies 2.03 Å along the normal and 1.16 Å sideways from a site of Sn, with 2 S at 1.58 Å. From it, that site's other neighbours are 4 S at 3.42, 3.53 and 4.34 (×2) Å. One H lies 0.98 Å beyond the sheet's outer plane of atoms, leaning from its nearest atom, with 1 S at 1.35 Å. Around a taken site of Sn, S–S has closed from 3.66 to 3.14 Å. Of the host's atoms, these have drawn apart: S–Sn from 2.57 to 3.53 Å (×2). The sheet bends by 0.2 Å across the cell. The C and the H are 4.49 Å apart."}, {"method": "r²SCAN+rVV10, roughly, in the small cell", "above_the_lowest_eV": 0.69, "net_spin_μB": 1, "structure": "One S lies 0.84 Å along the normal and 0.42 Å sideways from a site of Sn, with 1 C at 1.83 Å and 1 S at 2.04 Å. From it, that site's other neighbours are 4 S at 2.96, 3.16, 3.21 and 3.64 Å. One C lies 0.90 Å along the normal and 0.33 Å sideways from a site of Sn, with 1 H at 1.10 Å and 3 S at 1.83 Å. One H lies 1.52 Å along the normal and 0.52 Å sideways from a site of Sn, with 1 C at 1.10 Å. Around a taken site of Sn, S–S has closed from 3.66 to 3.07 Å. A site of S is empty, and around it Sn–Sn is 3.92 Å, against 3.66 Å in the perfect sheet. The two sites are 2.58 Å apart. The sheet bends by 0.3 Å across the cell. The C and the H are 1.10 Å apart."}], "run_times": ["r²SCAN+rVV10 single point in our DFT code (36 atoms): 12 s on 4 vCPUs (AMD EPYC).", "r²SCAN+rVV10 rough relaxations of the search, up to eight in turn, in our DFT code, 16 runs (37 atoms): 79 to 1,599 s each on 4 vCPUs (AMD EPYC 9755).", "relaxations with a learned potential, and not DFT (37 atoms): 9 s on one shared H100.", "r²SCAN+rVV10 single point in our DFT code, 6 runs (108 to 109 atoms): 35 to 193 s each on 16 vCPUs (AMD EPYC, AMD EPYC 9755).", "r²SCAN+rVV10 relaxation in our DFT code, 16 runs (109 atoms): 198 to 947 s each on 16 vCPUs (AMD EPYC 9755).", "HSE06 single point in our DFT code (108 atoms): 15 s on one H200.", "HSE06 relaxation in our DFT code, 13 runs (109 atoms): 16 to 55 s each on one H100.", "r²SCAN+rVV10 search for a lower electronic state in our DFT code, 7 runs (109 atoms): 257 to 511 s each on 16 vCPUs (AMD EPYC 9755, Intel Xeon 6975P-C).", "HSE06 search for a lower electronic state in our DFT code, 7 runs (109 atoms): 41 to 45 s each on one H100.", "screened hybrid single point in our DFT code (108 atoms): 28 s on one H200.", "screened hybrid single point with a search for a lower electronic state in our DFT code, 4 runs (109 atoms): 57 to 120 s each on one H100.", "rev-vdW-DF2 single point in our DFT code (108 atoms): 37 s on 16 vCPUs (AMD EPYC).", "rev-vdW-DF2 relaxation with a search for a lower electronic state in our DFT code, 4 runs (109 atoms): 212 to 415 s each on 16 vCPUs (AMD EPYC 9755).", "r²SCAN+rVV10 spin–orbit single point in our DFT code (108 atoms): 14 s on one H200.", "r²SCAN+rVV10 spin–orbit single point with a search for a lower electronic state in our DFT code, 4 runs (109 atoms): 13 to 31 s each on one H100."]}